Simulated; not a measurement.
{"property": "capture of carriers at a defect's level", "host": "monoclinic ZrO₂", "formula": "ZrO2", "space_group": "P2_1/c", "defect": "an interstitial Zr", "symbol": "Zr_i", "level": "(0/-1)", "series": ["Capture at the levels of Zr_i in monoclinic ZrO₂", "Capture at the (0/-1) level of Zr_i in monoclinic ZrO₂, alone and with a neighbouring defect", "Capture at the (0/-1) level of interstitials in monoclinic ZrO₂", "Capture at the (0/-1) level of interstitial Zr, in several hosts"], "method": "Every value is calculated by DFT, and not measured, in our plane-wave PAW DFT code. Each is under its method's name: the screened hybrid HSE06; DD-r²SCAN, which is r²SCAN with a share of 1/ε∞ = 0.206 of unscreened exact exchange; the middle-range hybrid HISS; or plain r²SCAN, whose gap is too narrow. The cell has 144 sites, on r²SCAN's lattice, with one mean-value k-point and smooth cutoffs centred on 510 eV (HSE06 and HISS) and 540 eV (DD-r²SCAN and r²SCAN). Each charge's start came from a search of many sites, shapes and spins in r²SCAN and HSE06. HSE06 relaxed those starts. To find two states that a downhill path joins, one charge's structure is then given the other charge and relaxed. Each method relaxed both states at those spins, and followed each along the line through the minima, with closed shells kept unpolarised. Lower electronic states were searched for at both minima's structures, and not at the other points. The points take a looser SCF tolerance than the default, which moved a test's energy by under 0.2 meV. Where the carrier leaves its orbital on the defect, the difference of the two curves is extended as a straight line. Levels have Kumagai and Oba's correction (Phys. Rev. B 89, 195205), and count from that method's own band edges. The ions beyond the cell are added, as a second vibration that a point charge displaces, to the relaxation energies, Huang–Rhys factors, light, barriers and cross-sections. Cross-sections follow Alkauskas, Yan and Van de Walle (Phys. Rev. B 90, 075202), on each method's anharmonic curves. All take HSE06's electron–phonon coupling with the bands within 26 meV of the edge, uncorrected for the cell's charge, and a point charge's Sommerfeld factor at HSE06's harmonic mean mass. That analysis is by our own code. There is no spin–orbit coupling, dispersion term, vibrational entropy or narrowing of the gap by vibrations.", "lab_check": {"result": "This kind missed most of the marks that were set before it was compared with measurements. Only its levels passed. The figures are HSE06's, mostly for Si, Ge and GaN, and no gate oxide or silicon nitride was checked.", "levels": "Passed in HSE06 and DD-r²SCAN, and missed in the other two. 55 of 57 were found, and missed by 0.13 eV on average (10% of the gap), and by up to 0.67. DD-r²SCAN's missed by 0.13, HISS's by 0.18 and r²SCAN's by 0.28. Differences within a host missed by 0.14 eV, which is 90% of their mean size, though those over 0.2 eV had the right sign in 93% of pairs. The only three in oxides (Ga₂O₃ and ZnO) were all about 0.4 eV too shallow (34 to 71% of their depth). HSE06's gaps of GaN and AlN are 8% too narrow, and the other hybrids' 5 to 16% too wide. Oxides' gaps may be further off.", "relaxation_energies": "Missed. 20 were too large by 0.17 eV on average (53% of the measured mean), as an offset and not a factor, and the other hybrids' were larger still. In GaN about 0.07 eV of that comes from how the measured ones are defined. Changes within a host were good to 28%, and those over 0.1 eV had the right sign in 96% of pairs. Ten phonon energies were 37% too low, largely as they leave out the ions beyond the cell.", "light": "Missed. All 16 energies were too low, by 0.45 eV on average (17%; DD-r²SCAN's missed by 12% and HISS's by 11%) and by up to 1.3 in ZnO, though changes over 0.2 eV within a host all had the right sign. Ten widths in GaN were within 11% on average, but their order was unreliable.", "cross_sections": "Missed badly. 30 of 44 got a value. The 16 that release under three times their relaxation energy were off by a median factor of 10, and by up to 10⁵. The other 14 were off by a median factor of about 6,000, and by up to 10¹⁰ or more, nearly all too low, as were all 7 at attractive centres.", "barriers": "Missed. The cross-sections' own had a value for only 11, which missed by 0.02 eV on average, or as much as their size. Of the 16 classical barriers on the curves, 8 were under 0.1 eV, and the rest were 0.12 to 2.3 eV. So a high barrier or a small cross-section here doesn't show that the real capture is slow."}, "known_error": "A random sample, of 69 levels of 25 defects, was repeated in HSE06 in a cell about twice as large, at one k-point. In gaps over 2 eV the levels moved by 0.3% of the gap on average, the relaxation energies by 1.5% of their mean and the barriers by 5% of theirs. In narrower gaps those were 1.3%, 7% and 27%, the last mostly in a few cases. Cross-sections typically moved under twofold, but at worst by over 10⁵ (in Ge). By the later, fuller set of those repeats, about one in nine distances between the minima, and one in seven Huang–Rhys factors, moved by 10% or more. Searching 26 crossings in all coordinates changed their barriers by about 20% of their mean, and lowered 5 by over 0.1 eV. In a small cell, VASP's HSE06 repeated 172 sums of the two relaxation energies to 0.3% of their mean in the wider gaps, and to 0.5% in the narrower. In one more it ended in another electronic state, and was 55% higher. A barrier that rests on an extended curve is rough. Searching 47 defects again, with three times the random moves, found a state that was over 0.1 eV lower at 5 of their 154 stable charges (3%), all in oxides.", "definitions": "Q is the mass-weighted distance along the straight line from the higher charge's minimum (x = 0) to the lower's (x = 1). A charge's relaxation energy is its energy at the other's structure above its own minimum. Its phonon energy is from the cell's curvature along Q about that minimum, and its Huang–Rhys factor counts the phonons in its relaxation. A barrier on the curves is the least classical energy at which the two states meet, with the carrier at its band's edge. Tunnelling or a crossing off the line can make a real activation energy far lower, and a repulsive centre's field adds to it. Marcus's is (released − λ)²/4λ, for the mean relaxation energy λ, where the two are within twofold. A capture is inverted if it releases more than the final charge's relaxation energy. Light's energies are vertical ones, between the level and that band's edge. They're given where they lie in the gap and both charges keep the carrier on the defect, and don't show that it glows. A width is at half height, for a Gaussian. It takes one vibration along the line for all those in the cell, and so is narrower than they would give wherever soft and stiff ones both take part. A cross-section is for direct capture by many phonons alone, into one final structure, and is the coefficient over √(3kT/m), with the density-of-states mass. It leaves out capture through excited or hydrogen-like states, other vibrations, Auger capture and light, so a real one can be far larger. The carrier is taken to be in its band, though many oxides trap holes by themselves. A host's atom between the sites, with an empty site beside it, has sometimes just swung aside by about 1 Å, with its bonds whole. A small v is a vacancy.", "notes_with_values_in_HSE06_unless_they_name_another_method": ["In this host HSE06 traps a hole with no defect, about 0.18 eV from its band's edge. So a defect binds one only by as much as its level is deeper than that.", "Some of these results are doubtful; see the notes after them."], "band_gap_eV": {"HSE06": 5.29, "DD-r²SCAN": 6.01, "HISS": 6.14, "r²SCAN": 4.15}, "level_above_valence_band_eV": {"HSE06": 4.86, "DD-r²SCAN": 5.26, "HISS": 5.54, "r²SCAN": 4.13}, "distance_between_the_minima_u½Å": {"HSE06": 7.36, "DD-r²SCAN": 7.4, "HISS": 8.98, "r²SCAN": 7.1}, "longest_move_of_an_atom_Å": {"HSE06": 0.65, "DD-r²SCAN": 0.65, "HISS": 0.79, "r²SCAN": 0.63}, "part_of_each_relaxation_energy_from_ions_beyond_the_cell_eV": 0.27, "states": [{"charge": 0, "net_spin_μB": 0, "structure_in_HSE06": "One Zr lies between the sites, with 6 O at 2.15 to 2.49 Å and 2 Zr at 2.58 Å.", "relaxation_energy_eV": {"HSE06": 0.67, "DD-r²SCAN": 0.72, "HISS": 0.74, "r²SCAN": 0.67}, "phonon_energy_meV": {"HSE06": 14, "DD-r²SCAN": 14, "HISS": 17, "r²SCAN": 14}, "Huang_Rhys_factor": {"HSE06": 32.0, "DD-r²SCAN": 35.0, "HISS": 31.0, "r²SCAN": 32.0}}, {"charge": -1, "net_spin_μB": 1, "structure_in_HSE06": "One Zr lies between the sites, with 6 O at 2.13 to 2.49 Å and 3 Zr at 2.63 to 2.88 Å.", "relaxation_is_a_rough_one_from_an_extended_curve_in": "HSE06, DD-r²SCAN, HISS and r²SCAN", "relaxation_energy_eV": {"HSE06": 1.12, "DD-r²SCAN": 1.24, "HISS": 0.85, "r²SCAN": 0.81}, "phonon_energy_meV": {"HSE06": 21, "DD-r²SCAN": 22, "HISS": 23, "r²SCAN": 19}, "Huang_Rhys_factor": {"HSE06": 43.0, "DD-r²SCAN": 48.0, "HISS": 29.0, "r²SCAN": 31.0}}], "electron_capture": {"reaction": "Zr_i(0) + e⁻ → Zr_i(-1)", "centre": "neutral", "energy_released_eV": {"HSE06": 0.43, "DD-r²SCAN": 0.75, "HISS": 0.6, "r²SCAN": 0.02}, "barrier_rests_on_an_extended_curve_in": "HSE06, DD-r²SCAN, HISS and r²SCAN", "barrier_on_the_curves_eV": {"DD-r²SCAN": 0.07, "HISS": 0.05}, "Marcus's_barrier_eV": {"HSE06": 0.06, "DD-r²SCAN": 0.01, "HISS": 0.01, "r²SCAN": 0.18}, "absorbed_light_that_frees_the_carrier_eV": {"HSE06": 1.1, "DD-r²SCAN": 1.47, "HISS": 1.34, "r²SCAN": 0.69}, "doubts_on_the_cross_section": "A value over 1.4e-14 cm² passes what s-wave scattering allows at 300 K, so it only shows that the capture is very fast.", "direct_multiphonon_cross_section_at_300_K_cm²": {"HSE06": 4.9e-16, "DD-r²SCAN": 7e-15, "HISS": 5.7e-14, "r²SCAN": 5.9e-18}, "its_range_among_the_hybrids_in_decades": 2.1, "in_HSE06": {"coupling_eV_per_u½Å": 0.02, "coupling_taken_at": "Zr_i(-1)", "Sommerfeld_factor_at_300_K": 1.0, "coefficient_at_300_K_cm³_per_s": 3.3e-09, "cross_section_cm²": {"150 K": 2.7e-17, "450 K": 1.3e-15}, "its_activation_energy_near_300_K_eV": 0.08}}, "hole_capture": {"reaction": "Zr_i(-1) + h⁺ → Zr_i(0)", "centre": "attractive", "energy_released_eV": {"HSE06": 4.86, "DD-r²SCAN": 5.26, "HISS": 5.54, "r²SCAN": 4.13}, "barrier_rests_on_an_extended_curve_in": "HSE06, DD-r²SCAN and HISS", "barrier_on_the_curves_eV": {"HSE06": "over 2.5", "DD-r²SCAN": "over 2.5", "HISS": "over 2.5", "r²SCAN": "over 2.5"}, "Marcus's_barrier_eV": {"HSE06": "over 2.5", "DD-r²SCAN": "over 2.5", "HISS": "over 2.5", "r²SCAN": "over 2.5"}, "emitted_light_eV": {"HSE06": 4.19, "DD-r²SCAN": 4.54, "HISS": 4.8, "r²SCAN": 3.46}, "its_width_at_0_K_eV": {"HSE06": 0.38, "DD-r²SCAN": 0.38, "HISS": 0.38, "r²SCAN": 0.38}, "doubts_on_the_cross_section": "In HSE06 the capture releases over three times its relaxation energy, where one vibration gives far too little, and other routes usually take over. An attractive centre often captures much faster through its hydrogen-like states.", "direct_multiphonon_cross_section_at_300_K_cm²": {"HSE06": "under 1e-24", "DD-r²SCAN": "under 1e-24", "HISS": "under 1e-24", "r²SCAN": "under 1e-24"}, "in_HSE06": {"coupling_eV_per_u½Å": 0.0036, "coupling_taken_at": "Zr_i(-1)", "Sommerfeld_factor_at_300_K": 13.0}}, "agreement_between_methods": {"the_level_lies": {"in the gap's upper half": "HSE06, DD-r²SCAN, HISS and r²SCAN"}, "the_lower_barrier_on_the_curves_is": {"the electron's": "HSE06, DD-r²SCAN, HISS and r²SCAN"}, "the_electron's_capture_is": {"not inverted": "HSE06, DD-r²SCAN, HISS and r²SCAN"}, "the_hole's_capture_is": {"inverted": "HSE06, DD-r²SCAN, HISS and r²SCAN"}, "range_of_λ_among_the_hybrids_as_percent_of_its_mean": 21}, "atoms_in_HSE06": {"orbital_that_takes_the_carrier": "By Löwdin's projections at x = 0.67 and one k-point, which can make like atoms differ, it has 21% on Zr2 (mostly d), 14% on Zr1 (mostly d), 13% on Zr3 (mostly d), 8% on Zr4 (mostly d) and 7% on Zr5 (mostly d), and 4% on the half of the atoms that is furthest from the defect.", "bonds_and_near_distances_that_change_most_Å_from_0_to_-1": ["Zr1–O7 3.386 → 2.486", "Zr1–O5 2.493 → 3.290", "O7–Zr10 2.291 → 2.589", "Zr1–O6 2.493 → 2.205", "Zr8–O5 2.293 → 2.103", "O6–Zr9 2.293 → 2.125"], "columns": "atom | place at x = 0, in Å from the defect's middle | move to x = 1, in Å | moments at x = 0 and 1, in μB | Bader charges likewise", "nearest_atoms": ["Zr1 | 0.00 0.00 0.00 | -0.46 0.25 -0.38 | 0.00 0.23 | 1.43 1.42", "O1 | -0.08 0.96 1.92 | 0.05 -0.08 -0.17 | 0.00 0.01 | -1.38 -1.39", "O2 | 0.08 -0.96 -1.92 | 0.05 -0.11 -0.02 | 0.00 0.01 | -1.39 -1.37", "O3 | 0.59 1.87 -0.95 | 0.07 0.14 -0.03 | 0.00 0.01 | -1.38 -1.38", "O4 | -0.59 -1.87 0.95 | 0.10 0.24 -0.20 | 0.00 0.01 | -1.38 -1.38", "O5 | 2.17 -1.22 -0.12 | 0.26 -0.08 -0.03 | 0.00 0.03 | -1.42 -1.40", "O6 | -2.17 1.22 0.12 | -0.12 0.11 0.08 | 0.00 0.01 | -1.42 -1.42", "Zr2 | 1.88 0.26 -1.75 | 0.01 -0.04 0.10 | 0.00 0.31 | 2.42 2.29", "Zr3 | -1.88 -0.26 1.75 | -0.01 0.01 0.01 | 0.00 0.17 | 2.42 2.35", "Zr4 | 1.30 2.43 1.04 | -0.03 -0.01 0.01 | 0.00 0.04 | 2.54 2.66", "Zr5 | -1.30 -2.43 -1.04 | -0.04 0.03 -0.04 | 0.00 0.06 | 2.54 2.40", "O7 | -1.86 1.32 -2.50 | 0.18 -0.10 0.18 | 0.00 0.00 | -1.40 -1.41", "Zr6 | 3.43 -0.17 1.51 | 0.06 -0.05 -0.01 | 0.00 0.01 | 2.70 2.72", "Zr7 | -3.43 0.17 -1.51 | 0.07 -0.03 0.06 | 0.00 -0.01 | 2.70 2.49", "Zr8 | 3.89 -2.37 -1.10 | 0.05 -0.02 -0.01 | 0.00 0.01 | 2.72 2.72", "Zr9 | -3.89 2.37 1.10 | -0.02 -0.01 0.01 | 0.00 0.00 | 2.72 2.70", "Zr10 | -3.05 2.38 -4.15 | -0.02 0.02 -0.01 | 0.00 0.00 | 2.73 2.72"]}, "curves_in_HSE06": {"columns": "x | Q in u½Å | the cell's energy in eV above its own minimum, of Zr_i(0) | of Zr_i(-1). Brackets mark a point that the curve leaves out, as one charge's electrons are changing their state there or before it, and a dash one that wasn't obtained.", "points": ["-0.89 | -6.58 | 2.662 | –", "-0.72 | -5.29 | 1.448 | (1.831)", "-0.52 | -3.85 | 0.622 | (1.039)", "-0.42 | -3.06 | 0.350 | (0.768)", "0.00 | 0.00 | 0.000 | (0.392)", "0.17 | 1.23 | 0.026 | (0.388)", "0.33 | 2.45 | 0.079 | (0.386)", "0.50 | 3.68 | 0.135 | (0.333)", "0.67 | 4.91 | 0.190 | 0.205", "0.83 | 6.14 | 0.264 | 0.065", "1.00 | 7.36 | 0.402 | 0.000", "1.26 | 9.27 | 0.907 | 0.247", "1.39 | 10.24 | 1.396 | 0.633", "1.55 | 11.41 | 2.309 | 1.447", "1.70 | 12.50 | (3.586) | 2.667"]}, "host_crystal": {"primitive_cell_Å": ["5.1534 0.0000 -0.0098", "0.0000 5.2249 0.0000", "-0.8617 0.0000 5.2606"], "supercell_matrix": [[-1, -2, -1], [1, -2, 1], [-2, 1, 1]], "nearest_image_Å": 12.5, "means_over_directions_in_r²SCAN": {"optical_permittivity": 4.86, "static_permittivity": 20.1, "mean_longitudinal_optical_phonon_meV": 87}, "masses_of_one_band_and_valley_in_HSE06": {"electron": {"density_of_states": 3.1, "harmonic_mean": 1.4}, "hole": {"density_of_states": 3.3, "harmonic_mean": 2.6}}}, "notes_on_the_results": {"notes_with_values_in_HSE06_unless_they_name_another_method": ["This Zr_i(0) lies 0.06 eV above the lowest that was found at that charge. The level between the two charges' lowest states is at 4.92 eV from the valence band's edge.", "At the other charge's structure Zr_i(0) has a lower electronic state than the one whose values are given: by 0.10 eV in DD-r²SCAN (net spin 0 μB) and 0.12 eV in HISS (net spin 0 μB).", "In HSE06 the curves leave out one or more points at or between the minima, from where the energy or slope breaks from their trend, so barriers beyond that are less sure.", "In HSE06, DD-r²SCAN, HISS and r²SCAN an atom moves by over 0.6 Å, so one straight vibration describes the change only roughly.", "In DD-r²SCAN the carrier changes its orbital on the defect between the minima. The curves keep to one orbital, so barriers beyond that change are less sure.", "In HISS the carrier moves to other atoms on the way to the valence band, and the curves follow it. Its first orbital might give a lower barrier."]}, "run_times": ["HSE06 relaxation and search for lower electronic states in our DFT code, 3 runs (145 atoms): 34 to 59 s each on one H100.", "HSE06 in our DFT code: both charges' relaxations, the points of both curves, and the searches for lower electronic states (145 atoms): 250 s on one H100.", "HSE06 relaxation of the perfect supercell, and band edges in the primitive cell, in our DFT code (144 atoms): 16 s on one H200.", "HSE06 electron–phonon couplings with the band edges in our DFT code (145 atoms): 98 s on one H100.", "DD-r²SCAN in our DFT code: both charges' relaxations, the points of both curves, and the searches for lower electronic states (145 atoms): 416 s on one H100.", "DD-r²SCAN relaxation of the perfect supercell, and band edges in the primitive cell, in our DFT code (144 atoms): 24 s on one H200.", "HISS in our DFT code: both charges' relaxations, the points of both curves, and the searches for lower electronic states (145 atoms): 363 s on one H100.", "HISS relaxation of the perfect supercell, and band edges in the primitive cell, in our DFT code (144 atoms): 33 s on one H200.", "r²SCAN in our DFT code: both charges' relaxations, the points of both curves, and the searches for lower electronic states (145 atoms): 1,397 s on 32 vCPUs (AMD EPYC 9755).", "r²SCAN relaxation of the perfect supercell, and band edges in the primitive cell, in our DFT code (144 atoms): 12 s on 32 vCPUs (AMD EPYC)."]}